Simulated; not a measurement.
{"subject": "a clean grain boundary", "material": "Al (fcc)", "boundary": "Σ3 (11 11 -1)/(115)[1-10] asymmetric tilt boundary", "method": "Plane-wave PAW DFT in our DFT code, at 0 K, without vibrations or spin–orbit coupling. The cell is a periodic bicrystal of 141 atoms, with two equivalent boundaries about 18 Å apart. r²SCAN relaxed its atoms (to 0.01 eV/Å, from a shaken start in place of the program's test for saddles) and its third vector, with the other two held at r²SCAN's bulk lattice. The boundary's energy is the bicrystal's excess over the perfect crystal, on the same k-points in the plane. The work of separation is the energy to part one boundary into two faces in the same repeat, so it has no plastic work and no larger reconstruction. The faces are as the cut leaves them, and may keep part of the boundary. r²SCAN relaxed the faces on a coarser mesh, and their energy is on the bicrystal's. The values in PBEsol and RPBE are single points on r²SCAN's structures, scaled evenly to each method's own bulk volume. The bicrystal's mesh has 72 k-points, a Gaussian smearing of 0.15 eV is extrapolated to none, and the smooth cutoff's middle is 450 eV in r²SCAN, 450 eV in PBEsol and 450 eV in RPBE. The search for lower electronic states was on for these energies.", "search": "Potentials only proposed the structures. 1,017 trials, many with annealing, varied the grains' slide and the boundary's number of atoms, in one coincidence cell alone. Most ran on the learned potential NEP89, and the learned potential PET-MAD ranked the best. The first two searches, which were independent, ended on the same energy. r²SCAN relaxed 4 candidates, and this is the lowest that ended soundly, or the simplest within 0.003 J/m² plus 0.7% of it. The cut is the weakest that the potential found among 84 flat and wavy ones, with the two weakest compared in r²SCAN.", "lab_check": "This sort missed its lab check, of clean boundaries in metals. The median of three of our higher-energy boundaries stood for a polycrystal. The energies were measured hot, and ours are at 0 K. Works of separation are unchecked.", "our_tests": "These are of samples from all our crystals. Of 62 boundaries searched again, about three times as long and from other seeds, 4 fell by 3 to 5% in energy and no other by over 1%. In 30, grains 1.7 times as thick changed the energy by 1.3% on average (at most 6.5%), and the excess volume by 0.03 Å (10% of its mean). Relaxing 13 again, with no symmetry and the program's own tolerances and test for saddles, left 12 within 0.5%, while one grain of the other transformed. On six, VASP's r²SCAN was within 3% of our DFT code's in the work of separation, and in the energy within 4%, or 0.003 J/m² for a twin of 0.02.", "geometry": {"disorientation_deg": 60.0, "lower_grain's_directions": {"x": "[1-10]", "y": "[-1 -1 -22]"}, "r²SCAN_lattice_constants_A": [3.995, 3.995, 3.995], "in_series": ["the misorientation of the (111) twin, on other planes through [1-10], at 38.9° (the plane's inclination to (111))"]}, "boundary_energy_J_m2": {"r²SCAN": 0.386, "PBEsol": 0.312, "RPBE": 0.279}, "work_of_separation_J_m2": {"r²SCAN": 1.85, "PBEsol": 1.99, "RPBE": 1.52}, "agreement": "The methods agree on the sign of the boundary's energy, and span 28% of r²SCAN's value. The methods agree on the sign of the work of separation, and span 25% of r²SCAN's value.", "r²SCAN_plain_faces": {"about": "r²SCAN relaxed the perfect crystal's slab, 14 Å thick or more and in its smallest repeat, at the flat cut on this plane that the potential found weakest. Where the grains' planes differ, it's the mean of their two slabs. The work to those faces is the work of that cleaving less the boundary's energy.", "work_of_cleaving_the_perfect_crystal_J_m2": 2.24, "work_of_separation_to_those_faces_J_m2": 1.85}, "r²SCAN_form": {"about": "A bond joins atoms within 3.41 Å. An atom is disturbed if its nearest shells, of twelve or more atoms, lie, as a root mean square, over a tenth of the shortest bond from their places in either grain. A hole's radius is the distance from its middle to the nearest nucleus. Counts are for one boundary.", "excess_volume_A3_per_A2": 0.23, "repeat_in_coincidence_cells": 1, "repeat's_area_A2": 62.2, "the_boundary's_plane_is": "no mirror or glide plane", "disturbed_atoms_per_nm2": 27.3, "net_bonds_missing_per_nm2": 3.2, "bonds_cut_in_separation_per_nm2": 49.8, "shortest_distances_A": {"bicrystal": {"Al–Al": 2.73}, "bulk": {"Al–Al": 2.82}}, "roomiest_hole's_radius_A": {"bicrystal": 2.13, "bulk": 2.0}}, "r²SCAN_sites": {"about": "The 12 most disturbed of the boundary's unlike sites, and then the bulk's.", "columns": ["element", "height_over_the_boundary_A", "in_each_repeat", "bonds", "shortest_bond_A", "mean_bond_A", "voronoi_volume_A3"], "rows": [["Al", 1.0, 1, 12, 2.75, 2.82, 15.7], ["Al", 0.23, 1, 12, 2.73, 2.82, 15.6], ["Al", 0.79, 1, 11, 2.74, 2.84, 16.8], ["Al", 1.57, 1, 11, 2.75, 2.84, 16.8], ["Al", -0.15, 1, 11, 2.73, 2.82, 16.5], ["Al", -0.53, 1, 12, 2.74, 2.83, 15.8], ["Al", -0.92, 1, 11, 2.73, 2.81, 16.5], ["Al", 1.77, 1, 11, 2.73, 2.78, 15.9], ["Al", 2.54, 1, 11, 2.73, 2.78, 16.0], ["Al", -0.98, 1, 13, 2.82, 2.98, 18.0], ["Al", -1.76, 1, 13, 2.82, 2.98, 17.9], ["Al", -1.28, 1, 11, 2.73, 2.78, 15.7], ["Al", "bulk", null, 12, 2.82, 2.82, 15.9]]}, "r²SCAN_other_forms": [{"repeat_in_coincidence_cells": 1, "boundary_energy_J_m2": 0.386, "excess_volume_A3_per_A2": 0.19}, {"repeat_in_coincidence_cells": 1, "boundary_energy_J_m2": 0.458, "excess_volume_A3_per_A2": 0.23}], "r²SCAN_structure": {"about": "The relaxed bicrystal, in Cartesian Å. One boundary lies at z = 18.30, and the other at about -1.", "cell": [[2.825, 0.0, 0.0], [1.412, 22.016, 0.0], [0.0, 4.739, 36.59]], "atoms": ["Al 0.71 9.66 0.12", "Al 3.53 17.56 0.58", "Al 2.12 3.32 0.60", "Al 3.53 21.56 0.87", "Al 2.12 7.49 1.34", "Al 2.12 11.58 1.48", "Al 2.12 15.38 1.72", "Al 2.12 19.44 2.12", "Al 0.71 1.49 2.22", "Al 0.71 5.32 2.48", "Al 0.71 9.42 2.84", "Al 3.53 13.39 3.03", "Al 3.53 17.32 3.34", "Al 3.53 21.37 3.60", "Al 2.12 3.32 3.77", "Al 2.12 7.28 4.08", "Al 2.12 11.30 4.33", "Al 2.12 15.27 4.60", "Al 2.12 19.26 4.89", "Al 0.71 1.24 5.08", "Al 0.71 5.21 5.34", "Al 0.71 9.20 5.62", "Al 3.53 13.19 5.86", "Al 3.53 17.17 6.15", "Al 3.53 21.16 6.40", "Al 2.12 3.13 6.61", "Al 2.12 7.12 6.90", "Al 2.12 11.10 7.15", "Al 2.12 15.08 7.42", "Al 2.12 19.07 7.69", "Al 0.71 1.05 7.91", "Al 0.71 5.03 8.16", "Al 0.71 9.02 8.44", "Al 3.53 13.00 8.69", "Al 3.53 16.99 8.97", "Al 3.53 20.97 9.22", "Al 2.12 2.94 9.44", "Al 2.12 6.93 9.72", "Al 2.12 10.91 9.98", "Al 2.12 14.90 10.24", "Al 2.12 18.89 10.52", "Al 2.12 22.87 10.73", "Al 0.71 4.84 10.98", "Al 0.71 8.83 11.27", "Al 3.53 12.81 11.51", "Al 3.53 16.80 11.79", "Al 3.53 20.77 12.05", "Al 2.12 2.76 12.25", "Al 2.12 6.75 12.53", "Al 2.12 10.71 12.80", "Al 2.12 14.74 13.05", "Al 2.12 18.70 13.36", "Al 2.12 22.66 13.53", "Al 0.71 4.69 13.79", "Al 0.71 8.63 14.10", "Al 0.71 12.60 14.29", "Al 3.53 16.70 14.65", "Al 3.53 20.53 14.91", "Al 2.12 2.58 15.01", "Al 2.12 6.64 15.41", "Al 2.12 10.44 15.65", "Al 2.12 14.52 15.80", "Al 2.12 22.47 16.27", "Al 2.12 18.70 16.53", "Al 0.71 4.46 16.56", "Al 0.71 12.36 17.01", "Al 0.71 8.64 17.32", "Al 3.53 16.37 17.37", "Al 3.53 24.28 17.76", "Al 2.12 6.30 18.14", "Al 3.53 21.11 18.20", "Al 2.12 14.14 18.53", "Al 2.12 11.05 18.99", "Al 3.53 18.51 19.09", "Al 0.71 4.05 19.29", "Al 2.12 23.12 19.86", "Al 2.12 8.44 19.87", "Al 3.53 15.90 20.07", "Al 2.12 20.44 20.61", "Al 0.71 13.04 20.66", "Al 2.12 5.83 20.83", "Al 0.71 10.36 21.40", "Al 2.12 3.03 21.48", "Al 2.12 17.79 21.48", "Al 3.53 22.34 22.20", "Al 2.12 14.98 22.27", "Al 0.71 7.72 22.27", "Al 3.53 19.66 22.99", "Al 2.12 12.27 22.99", "Al 0.71 4.94 23.06", "Al 3.53 16.91 23.77", "Al 2.12 9.59 23.78", "Al 2.12 24.24 23.78", "Al 2.12 21.54 24.53", "Al 0.71 14.18 24.56", "Al 2.12 6.86 24.57", "Al 2.12 18.81 25.30", "Al 0.71 11.48 25.32", "Al 2.12 4.13 25.34", "Al 3.53 23.43 26.08", "Al 2.12 16.09 26.09", "Al 0.71 8.76 26.10", "Al 3.53 20.71 26.84", "Al 2.12 13.38 26.86", "Al 0.71 6.04 26.88", "Al 3.53 17.99 27.62", "Al 2.12 10.66 27.64", "Al 2.12 25.34 27.64", "Al 2.12 22.62 28.38", "Al 3.53 15.28 28.40", "Al 2.12 7.94 28.42", "Al 2.12 19.89 29.15", "Al 0.71 12.58 29.17", "Al 2.12 5.22 29.19", "Al 3.53 24.53 29.94", "Al 2.12 17.16 29.95", "Al 0.71 9.84 29.95", "Al 3.53 21.81 30.66", "Al 2.12 14.48 30.74", "Al 0.71 7.10 30.74", "Al 3.53 19.04 31.45", "Al 2.12 11.78 31.46", "Al 0.71 4.41 31.53", "Al 2.12 8.97 32.24", "Al 2.12 23.73 32.24", "Al 3.53 16.39 32.32", "Al 2.12 20.92 32.89", "Al 0.71 13.72 33.06", "Al 2.12 6.32 33.11", "Al 0.71 10.86 33.66", "Al 2.12 18.32 33.85", "Al 3.53 25.65 33.86", "Al 3.53 22.70 34.43", "Al 0.71 8.25 34.63", "Al 2.12 15.71 34.73", "Al 2.12 12.62 35.19", "Al 0.71 5.65 35.52", "Al 2.12 20.45 35.58", "Al 2.12 24.49 35.96", "Al 0.71 10.39 36.35", "Al 3.53 18.11 36.41"]}, "run_times": ["search for the boundary's low forms, on the learned potential NEP89 (in LAMMPS) and the learned potential PET-MAD, 2 runs: 523 to 556 s each on 16 vCPUs (AMD EPYC).", "r²SCAN relaxation of the bulk, in our DFT code (1 atoms): 8 s on 16 vCPUs (AMD EPYC).", "r²SCAN relaxation of one form of the boundary, with single points of it and of the perfect crystal, in our DFT code, 4 runs (139 to 143 atoms): 331 to 585 s each on 32 vCPUs (AMD EPYC, AMD EPYC 9755, Intel Xeon).", "r²SCAN single points of the bicrystal and the perfect crystal, in our DFT code (141 atoms): 1,032 s on 32 vCPUs (Intel Xeon).", "search for the weakest cut, on the learned potential PET-MAD (141 atoms): 132 s on 16 vCPUs (AMD EPYC).", "r²SCAN relaxation and single point of the cleaved cell, in our DFT code, 2 runs (141 atoms): 472 to 724 s each on 32 vCPUs (AMD EPYC, Intel Xeon).", "PBEsol relaxation of the bulk, in our DFT code (1 atoms): 8 s on 16 vCPUs (AMD EPYC).", "PBEsol single points of the bicrystal and the perfect crystal, in our DFT code (141 atoms): 44 s on one H100.", "PBEsol single point of the cleaved cell, in our DFT code (141 atoms): 22 s on one H100.", "RPBE relaxation of the bulk, in our DFT code (1 atoms): 9 s on 16 vCPUs (AMD EPYC).", "RPBE single points of the bicrystal and the perfect crystal, in our DFT code (141 atoms): 38 s on one H100.", "RPBE single point of the cleaved cell, in our DFT code (141 atoms): 24 s on one H100.", "r²SCAN single points of the bicrystal and the perfect crystal, in our DFT code, 2 runs (139 to 140 atoms): 62 to 86 s each on one H100.", "search for the perfect crystal's weakest flat cut, on the learned potential PET-MAD (55 atoms): 56 s on 8 vCPUs (AMD EPYC).", "r²SCAN relaxation and single point of the cleaved cell, in our DFT code (55 atoms): 14 s on one H100.", "r²SCAN relaxation and single point of the cleaved cell, in our DFT code (19 atoms): 214 s on 8 vCPUs (Intel Xeon)."]}